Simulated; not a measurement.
{"formula": "La2O2(O2)", "space_group": "C2/m", "property": "relaxed structure and formation energy", "method": {"name": "r²SCAN", "program": "dft", "known_error": "On oxides and halides in our tests, it missed measured formation enthalpies by 0.07 eV per atom and volumes by 1% on average. Its competing phases and elements may have used one too. Put on one zero, their energies agreed within 0.13 meV per atom in nine of ten, but about one magnetic run in fifty ended in another state."}, "notes": ["A learned potential took the relaxation's first steps, and DFT finished it. No distortion of lower symmetry was looked for, except any that an order of spins or orbitals brings, so the crystal may be unstable against one.", "The hull is built from a list of measured and predicted phases of these elements, in the same method. Most of those were relaxed by a learned potential and then loosely by DFT, which in a few left the potential's cell as it was.", "A label such as O1 counts that element's sites, in the structure's order.", "The formation energy is relative to double hcp La and O₂ molecules.", "The gap in r²SCAN is typically 20 to 30% too narrow, by our tests."], "values": {"formation_energy_eV_per_atom": -3.104, "energy_above_hull_meV_per_atom": 37, "cohesive_energy_eV_per_atom": 6.31, "band_gap_eV": 3.22, "gap_is_direct": false, "least_direct_gap_eV": 3.33, "density_g_per_cm3": 6.23, "volume_Å3_per_atom": 15.18, "magnetic_order": "none", "dimensions_of_bonding": 3, "is_polar": false, "nearest_neighbours_Å": {"O–O": 1.48, "La–O": 2.41}, "neighbours": {"La": "8 O at 2.41 to 2.66 Å", "O1": "1 O at 1.48 Å and 4 La (2 at 2.61 and 2 at 2.66 Å)", "O2": "4 La (1 at 2.41 and 3 at 2.43 Å)"}, "shortest_distances_of_other_pairs_Å": {"La–La": 3.83}, "lowest_mixture_of_other_formulas": [{"formula": "La2O3", "space_group": "P-3m1", "share_of_atoms": 0.833, "formation_energy_eV_per_atom": -3.683, "structure_is_from": "the Materials Project"}, {"formula": "O2", "space_group": "C2/m", "share_of_atoms": 0.167, "formation_energy_eV_per_atom": -0.028, "structure_is_from": "the Materials Project"}], "energy_above_that_mixture_meV_per_atom": -30}, "structure": {"cell": {"a": 6.339, "b": 4.373, "c": 6.587, "beta": 93.94}, "sites": [["La", "4i", 0.1978, 0, 0.7335], ["O", "4g", 0, 0.3312, 0], ["O", "4i", 0.1787, 0, 0.3673]], "relaxed_in": "r²SCAN", "before_relaxation": {"source": "a calculated one from the Alexandria database", "space_group": "C2/m", "cell": {"a": 6.38, "b": 4.374, "c": 6.625, "beta": 94.21}, "sites": [["La", "4i", 0.1976, 0, 0.7325], ["O", "4g", 0, 0.3295, 0], ["O", "4i", 0.177, 0, 0.3683]]}}, "notes_on_the_results": {"notes": ["Through its 8 O, La shares edges with 11 La, and corners with 2 La.", "The crystal lies 37 meV per atom above another structure of this formula, one built by analogy with a form of NdO₂, in space group C2/m too but with its atoms arranged differently. That structure has a formation energy of −3.141 eV per atom and 15.5 Å³ per atom, and is listed with 6 atoms in its primitive cell. On its own mesh of k-points, that structure's gap is 4.0 eV in r²SCAN.", "No moments survive from a start with parallel spins.", "The band gap is indirect, from the zone-boundary point k = (1, 0, 0) to a point near k = (0, 0.53, 0). The least direct gap lies at a point near k = (0, 0.53, 0). Here k is in the reciprocal axes of the conventional cell."]}, "run_times": {"relaxation_and_ground_state": ["The learned potential PET-MAD, first guess at the structure, which DFT may not use (6 atoms): 10 s on 4 vCPUs (Intel Xeon).", "r²SCAN single point, 2 runs (6 atoms): 7 s (108 k-points, spin-polarised) and 9 s (420 k-points) on 4 vCPUs (AMD EPYC).", "r²SCAN relaxation (6 atoms, 108 k-points, 7 steps): 8 s on 4 vCPUs (AMD EPYC).", "r²SCAN single point with band energies, 2 runs (6 atoms, 108 k-points): 5 s (bands at 25 k-points) and 8 s (bands at 203 k-points) on 4 vCPUs (AMD EPYC).", "Together these used 3.1 vCPU-minutes."]}}